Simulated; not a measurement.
{"formula": "BeSe", "space_group": "F-43m", "property": "point defect", "of": {"defect": "Ga on Be's site"}, "method": {"name": "r²SCAN supercell at one k-point, searched from several starting structures in PBEsol, corrected for its size, and set against HSE06's band edges", "program": "VASP 6.6.1, with our DFT code for the band edges and the permittivity, and pydefect 0.10.1 for the correction", "known_error": "Twenty donors' levels were 0.15 eV from measured ones on average, but the seven deeper than 0.1 eV were 0.4 off and the worst 1.4; formation energies were 0.5 eV off for Schottky and Frenkel pairs, nearly all in halides, and a like calculation of neutral oxygen vacancies was 0.8 eV off."}, "notes": ["Charges from +1 to −1 were calculated, in a supercell of 54 atoms whose images lie 11.0 Å apart. There, at one mean-value k-point, away from Γ, VASP relaxed ten defect structures with PBEsol, and then, with r²SCAN, the best at each charge that the defect held. A relaxation stops, often at its first step in the second functional, once it is predicted to gain under 4 meV more in the first or 8 meV in the second, and that gain is counted. One that runs out of steps may have up to 50 meV left. The size correction (after Kumagai and Oba) uses a static permittivity of 7.5.", "The remaining notes are on the crystal's structure and ground state.", "The gap in r²SCAN is typically 20 to 30% too narrow, by our tests."], "caution": "Some of these results are doubtful; see the notes after them.", "structure": {"cell": {"a": 5.162}, "sites": [["Be", "4a", 0, 0, 0], ["Se", "4c", 0.25, 0.25, 0.25]], "relaxed_in": "r²SCAN", "starting_structure": "a calculated one from the Materials Project"}, "values": {"host_band_gap_eV": 3.49, "stable_charges": [1, 0], "further_charges_may_be_stable": true, "transition_levels": [{"charges": "+1/0", "above_valence_band_eV": null, "below_conduction_band_eV": null}], "formation_energy_with_fermi_level_at_valence_band_top_eV": {"+1": -1.01, "0": null, "-1": 5.3}, "formation_energy_with_fermi_level_in_mid_gap_eV": 0.74, "growth_for_these_energies": {"favours_the_defect": "most", "chemical_potentials_from_elements_at_0_K_eV": {"Ga": 0.0, "Be": -0.49}, "in_equilibrium_with": ["solid GaSe from the Materials Project"]}, "unpaired_electrons": {"+1": 0, "0": 1}}, "ground_state": {"method": "r²SCAN", "program": "our DFT code", "energy_above_hull_meV_per_atom": 0, "magnetic_order": "none"}, "notes_on_the_results": {"notes": ["Aligned by the mean electrostatic potential, HSE06's valence-band top lies 0.33 eV below r²SCAN's, and its conduction-band bottom 0.04 eV above r²SCAN's, whose gap is 3.12 eV with the supercell's settings. Unless it is said below, a deep level stays put while those edges move, so its depth changes by that edge's shift.", "It isn't known whether the defect can turn negative.", "At a charge of +1, it has 4 Se at 2.38 Å, where Be had 4 Se at 2.24 Å. At a charge of 0 the defect has the localised electron. 40% of its orbital is on one Ga, with 47% in all on four Se nearby. The Ga's 4 bonds to Se, of 2.38 Å, lengthen by between 0.09 and 0.11 Å.", "At a charge of −1 it or the atoms near it can rearrange, but the best such structure that was found misses being stable by 0.03 eV where it comes nearest: it has 3 Se at 2.46 Å and 3 Be at 2.63 Å, where Be had 4 Se at 2.24 Å, and lies 1.4 Å off the site.", "The following capture's numbers are only for information, and aren't settled, since the energy of one of its two charges isn't. At a charge of 0 the defect can capture a hole from the valence-band top, which frees 2.78 eV. The atoms then move, by 3.0 amu^½ Å in mass-weighted distance, and give 0.56 eV to phonons, so the emission peaks at 2.23 eV. Of that relaxation, 0.08 eV is the correction for the cell's size, mostly for the ions' polarisation beyond it. The motion and its forces are only those within the cell. By the forces that set off that motion, the phonons' mean energy is 39 meV, and so the Huang–Rhys factor is 14. That makes the band 0.35 eV wide at half its height in the cold, and 0.44 eV at 300 K. The two states' parabolas cross 2.2 eV up, which is the classical barrier to capture without light. Any error in HSE06's gap passes into these energies.", "At a charge of 0 the electron is loosely trapped. In our tests such ones came out up to 1.1 eV deeper than in HSE06, so that charge's energy and levels aren't settled.", "These numbers aren't settled, and are only for information. With the Fermi level at the valence-band top, the formation energy came out at 1.78 eV at a charge of 0. A localised carrier's energy is from an orbital of the distorted cell without it, and moves with its band edge from r²SCAN to HSE06. Counted from the valence-band top, the runs put the level (+1/0) at 2.79 eV.", "With the Fermi level less than 1.01 eV above the valence-band top its energy is below zero, so it would form until it had pushed the Fermi level back.", "Only the nearest neighbours are listed, so longer bonds may be left out. HSE06 often makes so wide a gap too narrow, by a few tenths of an eV or, in the widest, by over 2 eV, so levels may lie further from one edge or both than is given, and one just inside the true gap may be missed. The edges' error also passes into the formation energies of charged states, and of those with a shallow or localised carrier."]}, "run_times": {"this_property": ["Our DFT code, r²SCAN single point (2 atoms, 7×7×7 k-mesh): 6 s on 4 vCPUs (Intel Xeon).", "Our DFT code, HSE06 single point with band energies (2 atoms, 5×5×5 k-mesh, bands at 2 k-points): 7 s on 16 vCPUs (Intel Xeon).", "Our DFT code, r²SCAN single point with band energies (2 atoms, 8×8×8 k-mesh, bands at 4 k-points): 5 s on 4 vCPUs (Intel Xeon).", "Our DFT code, r²SCAN DFPT Γ-point phonons, permittivity and Born charges with their ground state (2 atoms, 7×7×7 k-mesh, 7×7×7 k-mesh for the density and further k-points of its own for the field's response): 4 s on 4 vCPUs (AMD EPYC).", "pydefect, finite-size charge corrections, 14 runs: 2 to 3 s each on 4 vCPUs (AMD EPYC), summing to 32 s.", "Its runs, timed or not, include those on the perfect crystal, and any on an element, but not those behind its hull of competing phases."]}}